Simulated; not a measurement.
{"formula": "Ca2CdO2Cl2", "space_group": "C2/m", "property": "band gap", "method": {"name": "HSE06, without phonons or spin–orbit coupling, but for the values that name the coupling", "program": "dft", "known_error": "In our tests on crystals other than halides to which it gave 4 to 6 eV, HSE06 missed 14 measured band gaps by 0.4 eV on average, nearly always too narrow, and 28 edges of absorption by as much, either way."}, "notes": ["Coordinates of k are in the reciprocal axes of the conventional cell."], "structure": {"cell": {"a": 12.754, "b": 3.772, "c": 6.72, "beta": 120.3}, "sites": [["Ca", "4i", 0.227, 0, 0.7718], ["Cd", "2a", 0, 0, 0], ["O", "4i", 0.1703, 0, 0.0397], ["Cl", "4i", 0.3983, 0, 0.6042]], "relaxed_in": "r²SCAN", "starting_structure": "a calculated one, made by putting other elements into a structure from the Materials Project or the Crystallography Open Database and relaxing it with the learned potential PET-OMat"}, "values": {"band_gap_eV": 4.88, "gap_type": "indirect", "valence_top_at": "zone-boundary point k = (1, 0, 0)", "conduction_bottom_at": "Γ", "least_direct_gap_eV": 5.01, "least_direct_gap_at": "Γ", "band_gap_with_spin_orbit_eV": 4.88}, "ground_state": {"method": "r²SCAN", "program": "dft", "energy_above_hull_meV_per_atom": 24, "band_gap_eV": 3.96, "magnetic_order": "none"}, "notes_on_the_results": {"notes": ["Spin–orbit coupling doesn't change the gap in r²SCAN on this structure, and so is taken not to change HSE06's."]}, "run_times": {"this_property": ["HSE06 single point with band energies (7 atoms, 45 k-points, bands at 6 k-points): 10 s on 16 vCPUs (Intel Xeon).", "r²SCAN+SOC single point with band energies (7 atoms, 72 k-points, with a search for the band edges over many further k-points): 8 s on 16 vCPUs (AMD EPYC).", "Together these used 4.8 vCPU-minutes.", "Of these, the runs added for a study of the band edges with spin–orbit coupling (methods run: r²SCAN+SOC) used 2.1 vCPU-minutes.", "A calculation may also rest on runs that weren't added for it."]}}